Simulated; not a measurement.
{"property": "core-level binding energies and their shifts (XPS)", "surface": "bare monoclinic HfO₂(-111)", "species": "BuSH (butanethiol), adsorbed whole. Its S is bonded to 1 Hf of the surface. It donates 1 hydrogen bond.", "structure_from": "r²SCAN+rVV10 in our DFT code relaxed it, after a search with a learned potential. It's the lowest structure found in which the adsorbate stays whole, and its reactions, which may lead lower, weren't searched for. In that functional it lies at -1.34 eV from the clean slab and the free adsorbate.", "series": ["Core levels after adsorption of H2S and the thiols, RSH, on bare monoclinic HfO₂(-111), changing the group R", "Core levels after adsorption of BuSH on bare oxides, changing the oxide", "Core levels after adsorption of BuSH on monoclinic HfO₂(-111), changing how the surface is ended"], "slab": "The slab was cut from the bulk crystal, with 3 trilayers, of which the lowest is held. Its back is bare and relaxed. Here its cell has 72 O, 36 Hf, 4 C, S and 10 H in all, on 1.31 nm², which makes 0.76 of the added species per nm².", "definition": "A binding energy is the energy that takes one electron out of that atom's core shell, with the other electrons relaxed and the nuclei held, as in the main line of an X-ray photoelectron spectrum (XPS). It counts from the clean face's vacuum level, with the substrate's own lines held where they are on the clean face, as spectra are aligned in practice. A measured spectrum counts from the sample's Fermi level, and so lies several eV lower, so it's the distances between the lines here, the substrate's included, that compare with one. A shift is this line less the other, so that a positive one is a higher binding energy. Its initial-state part is the change in the depth of the shell's Kohn–Sham level without a hole, and its final-state part is the rest, which is negative where the hole is better screened. Satellites, multiplets and vibrations are left out.", "method": "Plane-wave PAW DFT in VASP 6.6.1, in r²SCAN, HSE06 and PBEsol, all on that one structure, with a cutoff of 450 eV, real-space projectors, Gaussian smearing of 0.05 eV, the Γ point, and the Coulomb kernel cut off across the vacuum. The PAW files are O, Hf_sv_GW, C, S_GW and H. Each energy is the difference of two self-consistent total energies, with and without the hole (ΔSCF). The hole is spherical and has no spin, and the rest of the core is frozen. The runs have no spin. The electron leaves the slab. Our own classical correction turns the thin slab, with a hole in every cell, into a thick solid with one hole. It treats the hole as a charge in a layered dielectric (after Komsa and Pasquarello, Phys. Rev. Lett. 110, 095505, 2013), whose permittivity is the slab's own answer to a field in r²SCAN. With a hole the bands' fillings are held, with few or no empty bands, so VASP's warnings of too few bands and of their order are expected. The energy is minimised until a step gains under 3 meV, or for at most 16 steps (twice, if those still gain over 30), in PBEsol from the ground state's orbitals, and then in each other functional from the last one's. That aims at the state which grows out of the ground state, though where the hole pulls an empty level down, electrons can drift into it. Charges are Bader's, from critic2, and count the hole's own. They're only a rough guide to a shift, since a hole makes its atom's basin swell, and the border between two atoms of one element moves easily. So a species' gain of Bader electrons overstates what the hole draws from the slab, most of all where its atom is bonded to the surface. A bond here is a distance within about 0.4 Å of the sum of two covalent radii.", "scale": "The calculation gives only differences, so each functional is made to match one measured line of each element, which no shift depends on: S 2p3/2 at 170.2 eV in H2S gas (as given by Jolly, 1980); C 1s at 290.84 eV in CH4 gas (as given by Wang and Chong, 2025); Hf 4f7/2 at 14.2 eV from the Fermi level in hafnium (as given by the X-Ray Data Booklet), with HSE06 made to match r²SCAN on HfCl4 gas instead; O 1s at 539.9 eV in H2O gas (as given by Ozaki et al., 2016). ", "known_errors": "Our lab check was on OH, water and small molecules on oxides, half of them on TiO₂. r²SCAN missed 14 measured shifts between two lines of one element in one sample by 0.30 eV on average, or 11% of their mean size (HSE06 by 0.31 eV and PBEsol by 0.29 eV), and by 1.1 at most, and had the right sign in 14 of the 14 of 0.2 eV or more. It missed 4 distances between lines of unlike elements by 0.34 eV on average, or 0.16% (HSE06 by 0.26 eV and PBEsol by 0.53 eV), and by 0.5 at most. That met our own marks. It had no case like this one, with such a species on this sort of substrate, so these values' errors may be larger. A transition metal's own line in a compound is less sure: r²SCAN missed 6 measured shifts of Ti, Cr, Fe and Co between gases by 0.45 eV on average, or 18% (HSE06 by 0.30 eV). The scale of Hf is set in a metallic crystal, and carries over to other materials less well. On such scales r²SCAN's binding energies of gases were off from measurements by -0.1 to +0.1 eV for Sn, -1.2 to -0.3 eV for Ti, -1.1 to -0.3 eV for Cr, +0.3 to +0.4 eV for Fe and +0.2 to +0.9 eV for Co (at most 0.3%), and no other element was tested. A distance between such a line and another element's has that error too, and shifts between like compounds should be surer. On the molecules by which we chose the PAW files, r²SCAN's shifts differed on average from those of all-electron PySCF, whose whole core relaxes, by 0.29 eV for S (6%; 6 molecules; 0.05 eV in the final-state part alone), 0.05 eV for C (1%; 10 molecules; 0.03 eV in the final-state part alone), 0.04 eV for Hf (2%; 3 molecules; 0.25 eV in the final-state part alone) and 0.03 eV for O (2%; 8 molecules; 0.05 eV in the final-state part alone). In tests on a few insulators and semiconductors, a line moved by 0.03 eV on average and 0.16 at most with the holes twice as far apart, at the same coverage (21 holes, in PBEsol); by 0.03 eV on average and 0.10 at most with a thicker slab (9 holes, in PBEsol); by 0.01 eV on average and 0.08 at most with a finer k-mesh (15 holes, in PBEsol); by 0.03 eV on average and 0.13 at most with a cutoff of 600 eV and exact projectors (9 holes, in r²SCAN). Between our thin slabs of one compound, the distance of the substrate's own lines from each other varies by up to about 0.4 eV (0.7 in SrTiO₃). No shift of a surface species from a free molecule was checked against measurements, and such a one also has the error of the face's vacuum level. The lines are for this coverage, and include the field of the species in the other cells. In three PBEsol tests outside metals, a quarter of the coverage moved a line by 0.14 to 0.37 eV, or 14 to 27% of the species' change to the vacuum level. A line also depends on its structure: bonds 0.02 Å shorter moved one molecule's Hf 4f by 0.22 eV.", "substrate": {"about": "Its own lines are of a hole on one atom near the clean slab's middle, which is only 4 Å under its outermost atoms, moved by their initial-state shifts to the mean of that element's atoms there.", "binding_energy_eV": {"Hf 4f7/2": {"r²SCAN": 21.57, "HSE06": 21.54, "PBEsol": 21.24}, "O 1s": {"r²SCAN": 535.48, "HSE06": 535.48, "PBEsol": 535.65}}, "standard_deviation_of_those_atoms'_levels_in_r²SCAN_eV": {"Hf": 0.1, "O": 0.33}, "electronic_permittivity_in_the_slab's_middle_in_r²SCAN": 4.6, "change_of_the_vacuum_level_from_the_clean_face's_in_r²SCAN_eV": -0.34}, "lines": [{"line": "S 2p3/2", "atom": "S1", "which_is": "S in BuSH, bonded to H and C, and to Hf of the surface", "atoms_like_it_with_itself": 1, "bond_lengths_ang": {"H": [1.38], "C": [1.82], "surface Hf": [2.78]}, "hydrogen_bonds": ["donated to O, 1.87 Å from the H"], "height_over_the_clean_face's_outermost_heavy_atom_ang": 1.6, "binding_energy_eV": {"r²SCAN": 168.41, "HSE06": 168.47, "PBEsol": 168.41}, "shifts": [{"from": "free BuSH's S bonded to H and C", "eV": {"r²SCAN": -0.63, "HSE06": -0.59, "PBEsol": -0.67}, "initial-state_part_in_r²SCAN_eV": 0.99, "final-state_part_in_r²SCAN_eV": -1.62}], "in_r²SCAN": {"bader_charge_without_and_with_the_hole_e": [-0.17, -0.15], "species'_gain_of_bader_electrons_with_the_hole": 0.23, "correction_for_the_hole's_images_already_included_eV": 2.59}}, {"line": "C 1s", "atom": "C2", "which_is": "C in BuSH, bonded to 2 H, C and S", "atoms_like_it_with_itself": 1, "bond_lengths_ang": {"H": [1.09, 1.1], "C": [1.52], "S": [1.82]}, "height_over_the_clean_face's_outermost_heavy_atom_ang": 2.0, "binding_energy_eV": {"r²SCAN": 290.78, "HSE06": 290.84, "PBEsol": 290.74}, "shifts": [{"from": "free BuSH's C bonded to 2 H, C and S", "eV": {"r²SCAN": -0.5, "HSE06": -0.47, "PBEsol": -0.59}, "initial-state_part_in_r²SCAN_eV": 0.85, "final-state_part_in_r²SCAN_eV": -1.35}], "in_r²SCAN": {"bader_charge_without_and_with_the_hole_e": [-0.07, -1.06], "species'_gain_of_bader_electrons_with_the_hole": 0.17, "correction_for_the_hole's_images_already_included_eV": 2.66}}, {"line": "C 1s", "atom": "C3", "which_is": "C in BuSH, bonded to 2 H and 2 C", "atoms_like_it_with_itself": 2, "bond_lengths_ang": {"H": [1.1, 1.1], "C": [1.52, 1.52]}, "height_over_the_clean_face's_outermost_heavy_atom_ang": 2.6, "binding_energy_eV": {"r²SCAN": 289.94, "HSE06": 289.97, "PBEsol": 289.95}, "shifts": [{"from": "free BuSH's C bonded to 2 H and 2 C (the mean of 2 such atoms, at 290.67 eV in r²SCAN)", "eV": {"r²SCAN": -0.73, "HSE06": -0.73, "PBEsol": -0.78}, "initial-state_part_in_r²SCAN_eV": 0.26, "final-state_part_in_r²SCAN_eV": -0.99}], "in_r²SCAN": {"bader_charge_without_and_with_the_hole_e": [0.07, -1.06], "species'_gain_of_bader_electrons_with_the_hole": 0.09, "range_of_the_like_atoms'_initial-state_shifts_from_this_one_eV": [0.0, 0.26], "correction_for_the_hole's_images_already_included_eV": 2.82}}, {"line": "C 1s", "atom": "C4", "which_is": "C in BuSH, bonded to 3 H and C", "atoms_like_it_with_itself": 1, "bond_lengths_ang": {"H": [1.09, 1.09, 1.09], "C": [1.52]}, "height_over_the_clean_face's_outermost_heavy_atom_ang": 3.1, "binding_energy_eV": {"r²SCAN": 289.77, "HSE06": 289.78, "PBEsol": 289.76}, "shifts": [{"from": "free BuSH's C bonded to 3 H and C", "eV": {"r²SCAN": -0.88, "HSE06": -0.87, "PBEsol": -0.92}, "initial-state_part_in_r²SCAN_eV": 0.04, "final-state_part_in_r²SCAN_eV": -0.92}], "in_r²SCAN": {"bader_charge_without_and_with_the_hole_e": [0.04, -1.1], "species'_gain_of_bader_electrons_with_the_hole": 0.08, "correction_for_the_hole's_images_already_included_eV": 2.91}}, {"line": "Hf 4f7/2", "atom": "Hf5", "which_is": "surface Hf bonded to 6 O, and to S of the species", "atoms_like_it_with_itself": 1, "bond_lengths_ang": {"O": [2.08, 2.08, 2.11, 2.15, 2.23, 2.28], "species S": [2.78]}, "height_over_the_clean_face's_outermost_heavy_atom_ang": -1.1, "binding_energy_eV": {"r²SCAN": 21.72, "HSE06": 21.71, "PBEsol": 21.37}, "shifts": [{"from": "the substrate's own line", "eV": {"r²SCAN": 0.15, "HSE06": 0.18, "PBEsol": 0.13}, "initial-state_part_in_r²SCAN_eV": 0.16, "final-state_part_in_r²SCAN_eV": -0.01}], "in_r²SCAN": {"bader_charge_without_and_with_the_hole_e": [2.62, 2.71], "correction_for_the_hole's_images_already_included_eV": 2.29}}], "agreement_of_the_functionals": {"shifts_whose_sign_they_agree_on": 5, "shifts_whose_sign_they_disagree_on": 0, "their_mean_span": "0.07 eV, or 12% of the shifts' mean size"}, "clean_face's_top_atoms'_binding_energies_in_r²SCAN_eV": ["Hf bonded to 6 O, 1.4 Å deep: 21.67", "Hf bonded to 7 O, 1.4 Å deep: 21.33"], "structure": {"about": "In Å, with z along the outward normal. The atoms with lines are numbered, and the rest of the species and the slab's nearest atoms follow.", "cell_ang": [[11.87, 0.0, 0.0], [-4.945, 11.033, 0.0], [0.0, 0.0, 23.0]], "atoms": ["S1 0.00 0.00 0.00", "C2 1.48 -0.98 0.40", "C3 2.33 -3.28 0.99", "C4 1.99 -4.65 1.56", "Hf5 -0.70 -0.54 -2.63", "C 1.11 -2.37 0.89", "H 1.57 -4.57 2.57", "H 1.26 -5.14 0.92", "H 2.87 -5.29 1.62", "H 2.76 -3.40 -0.01", "H 3.10 -2.79 1.61", "H 0.39 -2.83 0.20", "H 0.61 -2.29 1.87", "H 2.11 -1.04 -0.50", "H 2.05 -0.43 1.15", "H 0.65 1.11 -0.48", "O 1.39 2.45 -1.56", "O -0.66 -0.90 -4.68", "O -1.90 -2.12 -2.01", "O 1.32 0.04 -2.86", "O 0.55 -2.29 -2.49", "O -2.72 -0.08 -3.47", "O -1.32 1.59 -2.11", "O 0.77 -4.84 -1.57", "Hf 2.44 -1.76 -3.03", "O 4.32 -2.16 -2.13", "Hf -0.75 -3.97 -2.48", "Hf -0.10 3.40 -2.49", "Hf 2.52 1.69 -3.03", "O 3.71 -5.75 -2.01", "Hf -3.75 -1.98 -2.99", "Hf -2.37 -0.02 -5.57", "Hf -3.17 1.94 -3.01", "O 2.87 -3.76 -3.52", "Hf 4.91 -4.21 -2.73"]}, "run_times": ["the ground state of a slab in VASP, in PBEsol and then r²SCAN and then HSE06, with its answer to a field (123 atoms): 3,042 s on 16 vCPUs (Intel Xeon).", "a core hole of a slab in VASP, in PBEsol and then r²SCAN and then HSE06, 5 runs (123 atoms): 1,899 to 2,442 s each on 16 vCPUs (AMD EPYC, Intel Xeon)."]}